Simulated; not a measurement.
{"formula": "Zr2At3Cl3", "space_group": "Amm2", "property": "electric field gradients and quadrupole couplings", "method": {"name": "r²SCAN+rVV10", "program": "dft", "known_error": "In our tests on 74 crystals, 83 quadrupole couplings of various elements lay typically 10% from the measured ones, and within 25% four times in five, though small ones can be far off."}, "notes": ["The gradients are for atoms at rest. Vzz is the tensor's principal value of largest size. A coupling is the size of eQVzz/h, for the isotope's tabulated quadrupole moment Q (Stone, IAEA, INDC(NDS)-0833, 2021). A site's number counts its element's sites in the structure's order.", "Spin–orbit coupling is left out, which can move the gradients at and beside At. In our tests it moved some heavy elements' by next to nothing, and Bi's in Bi₂Se₃ by over half.", "We haven't compared a gradient at At1 and At2 with measurement, so the known error doesn't cover it.", "The remaining notes are on the crystal's structure and ground state.", "Nearly all the compounds of At from which the hull is built are copies of like elements' compounds, so a missing competing phase is likelier than usual.", "Spin–orbit coupling, left out unless a result names it, is strong in At. In our r²SCAN tests it raised four astatides' formation energies by 0.2 eV per At atom, lowered KAtF₄'s by as much, and narrowed the astatides' gaps by up to 0.9 eV."], "caution": "Some of these results are doubtful; see the notes after them.", "structure": {"cell": {"a": 6.298, "b": 12.189, "c": 7.346}, "sites": [["Zr", "4c", 0.2374, 0, 0], ["At", "2a", 0, 0, 0.3483], ["At", "4e", 0.5, 0.1845, 0.1484], ["Cl", "2b", 0.5, 0, 0.7264], ["Cl", "4d", 0, 0.1399, 0.8395]], "relaxed_in": "r²SCAN+rVV10", "starting_structure": "a guess, made by putting other elements into another crystal's structure, with its cell estimated from like compounds, by learned potentials and a fit to DFT's volumes"}, "values": {"sites": {"Zr": {"Vzz_1e21_V_per_m2": -12.0, "asymmetry": 0.14, "isotope": "91Zr", "quadrupole_coupling_size_MHz": 51.0, "highest_NQR_line_MHz": 15.2}, "At1": {"Vzz_1e21_V_per_m2": 36.8, "asymmetry": 0.78}, "At2": {"Vzz_1e21_V_per_m2": 40.8, "asymmetry": 0.89}, "Cl1": {"Vzz_1e21_V_per_m2": -5.03, "asymmetry": 0.0, "Vzz_axis": "along b", "isotope": "35Cl", "quadrupole_coupling_size_MHz": 9.94, "highest_NQR_line_MHz": 4.97}, "Cl2": {"Vzz_1e21_V_per_m2": -4.67, "asymmetry": 0.32, "Vzz_axis": "at 88° to its shortest bond (to Zr)", "isotope": "35Cl", "quadrupole_coupling_size_MHz": 9.22, "highest_NQR_line_MHz": 4.69}}}, "ground_state": {"method": "r²SCAN+rVV10", "program": "dft", "energy_above_hull_meV_per_atom": 29, "magnetic_order": "none"}, "notes_on_the_results": {"notes": ["By Löwdin's projections, Cl1's p orbital along the axis of Vzz holds 1.87 electrons, and the two across it 1.78 each on average; Cl2's p orbital along the axis of Vzz holds 1.86 electrons, and the two across it 1.77 each on average. These counts move charge from anions to cations, so they compare only between sites with like neighbours, and to about 0.03 electron. In our tests an imbalance of under 0.2 electron followed the gradient poorly.", "Where the asymmetry is near 1, Vzz's sign and axis say little.", "The remaining notes are on the crystal's structure and ground state.", "In r²SCAN+rVV10, a gap as narrow as this crystal's is often half the real one, or less."]}, "run_times": {"this_property": ["r²SCAN+rVV10 single point with electric field gradients (8 atoms, 120 k-points): 54 s on 4 vCPUs (Intel Xeon).", "r²SCAN+rVV10 single point (8 atoms, 120 k-points): 58 s on 4 vCPUs (Intel Xeon).", "Together these used 7.5 vCPU-minutes."]}}